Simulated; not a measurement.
{"formula": "TaVO5", "space_group": "P2_1/c", "property": "point defect", "of": {"defect": "Ta on V's site", "site": ["V", "4e", 0.3457, 0.2424, 0.9076]}, "method": {"name": "DD-RSH-CAM supercell at one k-point, with the atoms held where r²SCAN left them after a search in PBEsol, and corrected for its size", "program": "VASP 6.6.1, with our DFT code for the band gap and the permittivities, and pydefect 0.10.1 for the correction", "known_error": "This sort of defect wasn't checked systematically, but donors' levels deeper than 0.1 eV were 0.4 eV from measured ones on average, and anion vacancies' 0.2 eV."}, "notes": ["An electron that might trap itself beside it wasn't sought. This Ta has no valence electron left to give once the defect's charge is 0, so at +2 the further holes are on the host's atoms. Only the nearest neighbours are listed, so longer bonds may be left out.", "The remaining notes are on the crystal's structure and ground state.", "In our tests on thirteen oxides of pentavalent V, the gap in r²SCAN was from 13% narrower than the measured one to 30% wider, and more often wider."], "caution": "Some of these results are doubtful; see the notes after them.", "structure": {"cell": {"a": 13.778, "b": 5.53, "c": 13.901, "beta": 120.34}, "sites": [["Ta", "4e", 0.0587, 0.2472, 0.3578], ["Ta", "4e", 0.4413, 0.7486, 0.7991], ["V", "4e", 0.1544, 0.7406, 0.562], ["V", "4e", 0.3457, 0.2424, 0.9076], ["O", "4e", 0.0054, 0.5197, 0.2604], ["O", "4e", 0.0768, 0.7452, 0.1268], ["O", "4e", 0.1194, 0.5251, 0.9724], ["O", "4e", 0.128, 0.0237, 0.9925], ["O", "4e", 0.2045, 0.248, 0.3654], ["O", "4e", 0.2953, 0.7425, 0.1611], ["O", "4e", 0.3749, 0.522, 0.3669], ["O", "4e", 0.378, 0.0234, 0.3509], ["O", "4e", 0.423, 0.2371, 0.5499], ["O", "4e", 0.4971, 0.0192, 0.757]], "relaxed_in": "r²SCAN", "starting_structure": "a calculated one from the Materials Project"}, "values": {"host_band_gap_eV": 5.13, "stable_charges": null, "transition_levels": [{"charges": "+2/+1", "above_valence_band_eV": null, "below_conduction_band_eV": null}, {"charges": "+1/0", "above_valence_band_eV": null, "below_conduction_band_eV": null}]}, "ground_state": {"method": "r²SCAN", "program": "our DFT code", "energy_above_hull_meV_per_atom": 0, "magnetic_order": "none"}, "notes_on_the_results": {"notes": ["Charges from +2 to −2 were calculated, in a supercell of 112 atoms whose images lie 11.1 Å apart. There, at one mean-value k-point, away from Γ, VASP relaxed 18 defect structures with PBEsol, and then, with r²SCAN, the best at each charge that the defect held. A relaxation stops, often at its first step in the second functional, once it is predicted to gain under 4 meV more in the first or 8 meV in the second, and that gain is counted. One that runs out of steps may have up to 50 meV left. The size correction (after Kumagai and Oba) uses a static permittivity of 25 to 44 by axis. Of two sites it is on the one that is lowest at a charge of 0, by 0.00 eV in PBEsol. Its other charges were started only there, and on another site its levels may differ.", "VASP then ran DD-RSH-CAM on three of the defect's structures and on the perfect cell, with the atoms held. Those are the states that were stable in r²SCAN or might become so, with any other spin that lay lowest in PBEsol but that neither of the two could hold, and the hybrid hasn't tested any other charge. The valence-band top is the perfect cell's highest level, moved by r²SCAN's step from its k-point to the true top, and the gap of 5.1 eV is DD-RSH-CAM's by our DFT code. These values leave out spin–orbit coupling, which hardly changes the ground state's gap. DD-RSH-CAM's share of exact exchange falls from 100% at short range to 23% at long range, which is the inverse of the crystal's electronic permittivity, and is half way between at 0.4 Å. Where a band edge is made of d levels whose shell isn't full, DD-RSH-CAM's gap can be far too wide: by 1 to 3 eV in the monoxides from MnO to NiO (Liu et al., 2020, J. Phys.: Condens. Matter 32, 015502). In our tests it is 0.7 eV too wide in TiO₂, whose shell is empty, and in LiCoO₂, whose cobalt has no moment, it is 6.5 eV where HSE06 gives 4.2.", "The study in r²SCAN has these doubts. A hole traps itself beside it by 0.57 eV, and in the perfect crystal by 0.56 eV, so the defect hardly binds it, and the energy and levels at a charge of +1 aren't counted. The hybrid ran only on its structures, so a level beside a charge of +1 isn't settled here either.", "As the Fermi level rises through the gap, the defect's charge seems to go from +2 to +1, then 0. (+2/+1) isn't settled, and came out 0.04 eV above the valence-band top and 5.09 eV below the conduction-band bottom. (+1/0) isn't settled, and came out 2.03 eV above the valence-band top and 3.10 eV below the conduction-band bottom. No negative state was found to be stable in the gap.", "Counting from the valence-band top, the study from r²SCAN's energies, in HSE06's gap of 3.6 eV, has (+1/0) at 0.57 eV. That puts (+1/0) 3.04 eV below HSE06's conduction-band bottom. That study's energy at a charge of +1 isn't plain r²SCAN's, whose self-interaction tends to spread a carrier. The trapped hole's energy is taken from its orbital, as calculated in the same structure without that carrier. Not all of that study's levels are settled.", "At a charge of 0, it has 4 O at 1.84 Å, where V had 4 O at 1.69 to 1.72 Å. At a charge of +1, with one unpaired electron and 68% of the atoms' spin on one O, it has 4 O at 1.84 Å, where V had 4 O at 1.69 to 1.72 Å. At a charge of +2, it has 5 O at 1.83 to 2.10 Å, where V had 4 O at 1.69 to 1.72 Å, and lies 1.4 Å off the site, and one O atom has moved 1.5 Å off its site, and two O have formed a bond of 1.52 Å.", "At a charge of +1, DD-RSH-CAM leaves a force of 2.0 eV/Å, net of any in the perfect cell, on an atom, so that state might gain up to some tenths of an eV by relaxing. With self-interaction taken out, the study in r²SCAN traps a hole 0.57 eV from the valence-band top, at a charge of +1. Methods can differ by half an eV or more on such a carrier, even on one structure.", "Where Ta has a partly filled d or f shell, its levels are less sure, since its structures and spins come from semilocal functionals, and a hybrid too can misplace such a shell. That near the valence-band top, and at so high a charge, (+2/+1) may not lie in the gap at all, given the error of the correction for the cell's size."]}, "run_times": {"this_property": ["Our DFT code, r²SCAN DFPT permittivity and Born charges with their ground state (56 atoms, 16 k-points, further k-points of its own for the field's response): 1.9 min on 16 vCPUs (AMD EPYC).", "Our DFT code, RPA@r²SCAN dielectric matrix at one q-point with its ground state (56 atoms, 2 k-points, 3,813 empty bands, 100 eV screening cutoff): 9.1 min on 16 vCPUs (AMD EPYC).", "Our DFT code, DD-RSH-CAM single point (56 atoms, 8 k-points): 6.3 min on 32 vCPUs (AMD EPYC).", "Our DFT code, HSE06 single point (56 atoms, 8 k-points): 3.6 min on 32 vCPUs (AMD EPYC).", "Our DFT code, r²SCAN single point with band energies (56 atoms, 30 k-points, bands at 4 k-points): 22 s on 16 vCPUs (AMD EPYC).", "Our DFT code, r²SCAN DFPT Γ-point phonons, permittivity and Born charges with their ground state (56 atoms, 16 k-points, further k-points of its own for the field's response): 8.1 min on 16 vCPUs (AMD EPYC).", "pydefect, finite-size charge corrections, 22 runs: 2 to 9 s each on 4 vCPUs, summing to 60 s.", "Its runs, timed or not, include those on the perfect crystal, and the semilocal search for the defect's structures."]}}